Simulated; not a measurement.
{"formula": "Nb2NiSe6", "space_group": "C2/m", "property": "one free layer's structure and bands, and the energy to peel it off the crystal", "method": {"name": "r²SCAN+rVV10", "program": "dft", "known_error": "In our tests its exfoliation energies lay within the wide scatter of measurements for three crystals and 35% under the one measurement for a fourth, and of gapless layers only graphene has been compared, whose work function it put 0.3 eV too low."}, "notes": ["The layer's values leave out spin–orbit coupling.", "The shortest contact between the crystal's layers is Se–Se.", "The layer was relaxed with about 14 Å of vacuum between its images, keeping its symmetry, and wasn't tested for distortions or unstable vibrations. Its cell is converged to about 0.3% by its stress, with any steps made between relaxations in fixed cells.", "The space group and the ground state are the bulk crystal's, as are the sizes of the errors in the later notes, though their warnings about the method hold for the layer too."], "caution": "Some of these results are doubtful; see the notes after them.", "structure": {"free_layer": {"layer_group_in_its_standard_setting": "c2/m11", "cell": {"a": 3.392, "b": 9.365, "gamma": 100.44}, "columns": ["element", "x", "y", "height_Å"], "atoms": [["Ni", 0.0, 0.0, 0.0], ["Nb", 0.3541, 0.7081, -0.457], ["Nb", 0.6459, 0.2918, 0.457], ["Se", 0.9275, 0.8551, -1.89], ["Se", 0.757, 0.514, -1.374], ["Se", 0.1015, 0.2029, -1.359], ["Se", 0.8985, 0.7971, 1.359], ["Se", 0.243, 0.486, 1.374], ["Se", 0.0725, 0.1449, 1.89]], "relaxed_in": "r²SCAN+rVV10"}, "bulk_crystal": {"cell": {"a": 12.612, "b": 3.396, "c": 10.391, "beta": 118.29}, "sites": [["Ni", "2a", 0, 0, 0], ["Nb", "4i", 0.3225, 0, 0.7145], ["Se", "4i", 0.0021, 0, 0.2246], ["Se", "4i", 0.208, 0, 0.1171], ["Se", "4i", 0.3415, 0, 0.4625]], "relaxed_in": "r²SCAN+rVV10", "starting_structure": "a calculated one from the Open Quantum Materials Database"}}, "values": {"exfoliation_energy_meV_per_Å2": 22.0, "exfoliation_energy_meV_per_atom": 77, "layer_band_gap_eV": 0.0, "layer_states_at_fermi_level_per_eV_per_atom": 0.22, "layer_band_overlap_eV": 0.54, "layer_work_function_eV": 5.36, "layer_magnetic_order": "none", "layer_thickness_between_outermost_nuclei_Å": 3.78, "layer_strain_when_freed_percent": {"least": -0.5, "greatest": -0.1}, "layer_spacing_in_the_crystal_Å": 6.24, "shortest_contact_between_layers_Å": 3.52}, "ground_state": {"method": "r²SCAN+rVV10", "program": "dft", "energy_above_hull_meV_per_atom": 14, "magnetic_order": "none"}, "notes_on_the_results": {"notes": ["The layer's bands overlap only slightly, and the method makes gaps too narrow, so the real layer may have one."]}, "run_times": {"this_property": ["r²SCAN+rVV10 single point, 14 runs (9 atoms): from 10 s (96 k-points, cell with vacuum) to 47 s (1,056 k-points) on 16 vCPUs (AMD EPYC), summing to 6.9 min.", "r²SCAN+rVV10 relaxation in a fixed cell, 4 runs (9 atoms, 96 k-points, cell with vacuum): from 15 s (4 steps) to 23 s (5 steps) on 16 vCPUs (AMD EPYC), summing to 75 s.", "r²SCAN+rVV10 single point with band energies, 3 runs (9 atoms, 96 k-points, cell with vacuum): from 12 s (bands at 25 k-points) to 19 s (bands at 20 k-points) on 16 vCPUs (AMD EPYC), summing to 46 s.", "Together these used 2.4 vCPU-hours."]}}